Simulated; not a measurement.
{"formula": "Sr2Pd3AuSn4", "space_group": "P-4m2", "property": "relaxed structure and formation energy", "method": {"name": "r²SCAN", "program": "dft", "known_error": "On alloys and other crystals with few anions or none in our tests, it missed measured formation enthalpies by 0.05 eV per atom and volumes by 1.5% on average. Its competing phases and elements may have used any of our builds. Put on one zero, their energies agreed within 0.13 meV per atom in nine of ten, but about one magnetic run in fifty ended in another state."}, "notes": ["A learned potential took the relaxation's first steps, and DFT finished it. No distortion of lower symmetry was looked for, except any that an order of spins or orbitals brings, so the crystal may be unstable against one.", "The values with spin–orbit coupling rest on a further run, with no atom moved. All the others leave it out.", "The hull is built from a list of measured and predicted phases of these elements, in the same method. Most of those were relaxed by a learned potential and then loosely by DFT, which in a few left the potential's cell as it was.", "In our tests the cohesive energies of 22 transition metals missed by 0.4 eV per atom on average, and a compound carries its elements' errors in proportion.", "The states at the Fermi level are averaged over about 0.1 eV.", "A label such as Pd1 counts that element's sites, in the structure's order.", "The formation energy is relative to fcc Sr (ferromagnetic in r²SCAN, unlike the real metal; the moments lower that metal by about 8 meV per Sr atom), fcc Pd (ferromagnetic in r²SCAN, unlike the real metal; the moments lower that metal by about 10 meV per Pd atom), fcc Au and grey Sn.", "Our list of phases has no other structure of this formula, so none was compared.", "r²SCAN puts grey tin, the reference for Sn, about 0.1 eV per atom too far below white tin, the metal (against the real difference in Mehl et al., arXiv:2010.07168). So a metal's formation energy can be about 0.1 eV too high for each Sn atom, as our fit to measured intermetallics also finds, with a wide scatter. That changes its energy above the hull only where elemental Sn is a competing phase."], "values": {"formation_energy_eV_per_atom": -0.705, "energy_above_hull_meV_per_atom": 13, "cohesive_energy_eV_per_atom": 3.94, "band_gap_eV": 0.0, "states_at_fermi_level_per_eV_per_atom": 0.43, "unenhanced_sommerfeld_coefficient_mJ_per_K2_per_mol_of_atoms": 1.0, "density_g_per_cm3": 8.19, "volume_Å3_per_atom": 23.66, "magnetic_order": "none", "formation_energy_with_spin_orbit_eV_per_atom": -0.705, "band_gap_with_spin_orbit_eV": 0.0, "states_at_fermi_level_with_spin_orbit_per_eV_per_atom": 0.43, "dimensions_of_bonding": 3, "is_polar": false, "nearest_neighbours_Å": {"Pd–Sn": 2.66, "Au–Sn": 2.72, "Sr–Sn": 3.54}, "neighbours": {"Sr": "8 Sn (4 at 3.54 and 4 at 3.62 Å), 6 Pd (2 at 3.55 and 4 at 3.58 Å) and 2 Au at 3.55 Å [1 more Sn at 4.07 Å]", "Pd1": "4 Sn at 2.72 Å, 4 Au at 3.30 Å and 4 Sr at 3.55 Å", "Pd2": "5 Sn (1 at 2.66 and 4 at 2.71 Å) and 4 Sr at 3.58 Å", "Au": "4 Sn at 2.72 Å, 4 Pd at 3.30 Å and 4 Sr at 3.55 Å", "Sn1 and Sn2": "4 Pd at 2.71 Å, 4 Sn at 3.30 Å and 4 Sr at 3.62 Å [distorted cuboctahedron]", "Sn3": "3 Pd (1 at 2.66 and 2 at 2.72 Å), 2 Au at 2.72 Å and 4 Sr at 3.54 Å [1 more Sr at 4.07 Å]"}, "lowest_mixture_of_other_formulas": [{"formula": "SrPd2Sn2", "space_group": "P2_1/m", "share_of_atoms": 0.5, "formation_energy_eV_per_atom": -0.747, "structure_is_from": "OQMD"}, {"formula": "SrAuSn", "space_group": "Pnma", "share_of_atoms": 0.3, "formation_energy_eV_per_atom": -0.815, "structure_is_from": "the Materials Project"}, {"formula": "PdSn", "space_group": "Pnma", "share_of_atoms": 0.2, "formation_energy_eV_per_atom": -0.503, "structure_is_from": "the Materials Project"}], "energy_above_that_mixture_meV_per_atom": 13}, "structure": {"cell": {"a": 4.665, "c": 10.871}, "sites": [["Sr", "2g", 0, 0.5, 0.2458], ["Pd", "1a", 0, 0, 0], ["Pd", "2g", 0, 0.5, 0.627], ["Au", "1b", 0.5, 0.5, 0], ["Sn", "1c", 0.5, 0.5, 0.5], ["Sn", "1d", 0, 0, 0.5], ["Sn", "2g", 0, 0.5, 0.8714]], "relaxed_in": "r²SCAN", "before_relaxation": {"source": "a calculated one from the Alexandria database", "space_group": "P-4m2", "cell": {"a": 4.668, "c": 11.09}, "sites": [["Sr", "2g", 0, 0.5, 0.2461], ["Pd", "1a", 0, 0, 0], ["Pd", "2g", 0, 0.5, 0.6291], ["Au", "1b", 0.5, 0.5, 0], ["Sn", "1c", 0.5, 0.5, 0.5], ["Sn", "1d", 0, 0, 0.5], ["Sn", "2g", 0, 0.5, 0.8705]]}}, "notes_on_the_results": {"notes": ["No lower state came from starting with parallel spins."]}, "run_times": {"relaxation_and_ground_state": ["The learned potential PET-MAD, first guess at the structure, which DFT may not use (10 atoms): 8 s on 4 vCPUs (Intel Xeon).", "r²SCAN single point, 5 runs (10 atoms): from 14 s (128 k-points, light settings) to 30 s (384 k-points) on 4 vCPUs (AMD EPYC), summing to 1.9 min.", "r²SCAN relaxation (10 atoms, 192 k-points, 5 steps): 12 s on 16 vCPUs (AMD EPYC).", "r²SCAN single point with band energies (10 atoms, 196 k-points, bands at 111 k-points): 18 s on 16 vCPUs (AMD EPYC).", "r²SCAN single point with density of states (10 atoms, 147 k-points, 1,176-point k-mesh for the density of states): 18 s on 16 vCPUs (AMD EPYC).", "r²SCAN+SOC single point with density of states (10 atoms, 147 k-points, 1,176-point k-mesh for the density of states): 54 s on 16 vCPUs (AMD EPYC).", "Together these used 35 vCPU-minutes."]}}